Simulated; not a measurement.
{"formula": "Sr3Pt3Ga2", "space_group": "Pnma", "property": "relaxed structure and formation energy", "method": {"name": "r²SCAN", "program": "our DFT code", "known_error": "On alloys and other crystals with few anions or none in our tests, it missed measured formation enthalpies by 0.05 eV per atom and volumes by 1.5% on average. Its competing phases and elements may have used any of our builds. Put on one zero, their energies agreed within 0.13 meV per atom in nine of ten, but about one magnetic run in fifty ended in another state."}, "notes": ["The values with spin–orbit coupling rest on a further run, with no atom moved. All the others leave it out. In our tests on six compounds, our DFT code and VASP differed by 0.01 eV per atom on average in the coupling's effect on the formation energy.", "The hull is built from a list of measured and predicted phases of these elements, in the same method. Most of those were relaxed by a learned potential and then loosely by DFT, which in a few left the potential's cell as it was.", "In our tests the cohesive energies of 22 transition metals missed by 0.4 eV per atom on average, and a compound carries its elements' errors in proportion.", "The states at the Fermi level are averaged over about 0.1 eV.", "A label such as Sr1 counts that element's sites, in the structure's order.", "The formation energy is relative to fcc Sr (ferromagnetic in r²SCAN, unlike the real metal; the moments lower that metal by about 8 meV per Sr atom), fcc Pt and α-Ga.", "Our list of phases has no other structure of this formula, so none was compared."], "values": {"formation_energy_eV_per_atom": -0.936, "energy_above_hull_meV_per_atom": 0, "cohesive_energy_eV_per_atom": 4.45, "band_gap_eV": 0.0, "states_at_fermi_level_per_eV_per_atom": 0.27, "unenhanced_sommerfeld_coefficient_mJ_per_K2_per_mol_of_atoms": 0.64, "density_g_per_cm3": 8.56, "volume_Å3_per_atom": 23.94, "magnetic_order": "none", "formation_energy_with_spin_orbit_eV_per_atom": -0.901, "band_gap_with_spin_orbit_eV": 0.0, "states_at_fermi_level_with_spin_orbit_per_eV_per_atom": 0.27, "dimensions_of_bonding": 3, "is_polar": false, "nearest_neighbours_Å": {"Pt–Ga": 2.48, "Sr–Pt": 3.02}, "neighbours": {"Sr1": "5 Pt (4 at 3.02 to 3.15 and 1 at 3.56 Å), 4 Ga (2 at 3.31 and 2 at 3.41 Å) and 4 Sr (2 at 3.76 and 2 at 3.92 Å)", "Sr2": "7 Pt at 3.10 to 3.62 Å, 4 Ga at 3.23 to 3.52 Å and 3 Sr (1 at 3.70, 1 at 3.76 and 1 at 3.92 Å)", "Pt1": "2 Ga at 2.63 Å (126° apart) and 7 Sr at 3.02 to 3.56 Å", "Pt2": "3 Ga (1 at 2.48, 1 at 2.53 and 1 at 2.56 Å), 6 Sr at 3.10 to 3.62 Å and 1 Pt at 3.16 Å", "Ga": "4 Pt at 2.48 to 2.63 Å and 6 Sr at 3.23 to 3.52 Å"}, "shortest_distances_of_other_pairs_Å": {"Ga–Ga": 3.99}, "lowest_mixture_of_other_formulas": [{"formula": "Sr2Pt2Ga", "space_group": "C2/c", "share_of_atoms": 0.625, "formation_energy_eV_per_atom": -0.946, "structure_is_by_analogy": true}, {"formula": "SrPtGa", "space_group": "P2_13", "share_of_atoms": 0.375, "formation_energy_eV_per_atom": -0.92, "structure_is_from": "Alexandria"}], "energy_above_that_mixture_meV_per_atom": 0}, "structure": {"cell": {"a": 8.132, "b": 15.188, "c": 6.203}, "sites": [["Sr", "4c", 0.1666, 0.25, 0.0983], ["Sr", "8d", 0.0224, 0.1064, 0.6425], ["Pt", "4c", 0.3148, 0.25, 0.5575], ["Pt", "8d", 0.1567, 0.0425, 0.1081], ["Ga", "8d", 0.1375, 0.5957, 0.8738]], "relaxed_in": "r²SCAN", "before_relaxation": {"source": "a calculated one from the Alexandria database", "space_group": "Pnma", "cell": {"a": 8.185, "b": 15.308, "c": 6.256}, "sites": [["Sr", "4c", 0.1674, 0.25, 0.1001], ["Sr", "8d", 0.023, 0.1063, 0.6429], ["Pt", "4c", 0.3146, 0.25, 0.56], ["Pt", "8d", 0.1602, 0.0428, 0.1072], ["Ga", "8d", 0.1351, 0.5964, 0.8749]]}}, "notes_on_the_results": {"notes": ["DFT reaches this structure both by itself and after a learned potential has taken the relaxation's first steps. No distortion of lower symmetry was looked for, except any that an order of spins or orbitals brings, so the crystal may be unstable against one.", "The relaxed crystal is itself among the listed phases, one from Alexandria.", "No lower state came from starting with parallel spins.", "It has no gap, as the valence and conduction bands overlap, by at least 0.31 eV.", "With spin–orbit coupling it has no gap, as the valence and conduction bands overlap by at least 0.24 eV. Without it there is none, as they overlap by at least 0.31 eV. The two overlaps come from different k-points, so a change in them needn't all be the coupling's."]}, "run_times": {"relaxation_and_ground_state": ["The learned potential PET-MAD, first guess at the structure, which DFT may not use (32 atoms): 14 s on 4 vCPUs (Intel Xeon).", "Our DFT code, r²SCAN single point, 2 runs (32 atoms, 12 k-points, spin-polarised): 87 to 98 s each on 4 vCPUs (Intel Xeon).", "Our DFT code, r²SCAN single point, 4 runs (32 atoms): from 15 s (48 k-points, light settings) to 66 s (126 k-points) on 16 vCPUs (Intel Xeon), summing to 2.9 min.", "Our DFT code, r²SCAN relaxation, 2 runs (32 atoms): 19 s (24 k-points, 4 steps) and 54 s (60 k-points, 5 steps) on 16 vCPUs (Intel Xeon).", "Our DFT code, r²SCAN single point with band energies, 3 runs (32 atoms, 60 k-points): from 67 s (bands at 24 k-points) to 1.7 min (bands at 84 k-points) on 16 vCPUs (Intel Xeon), summing to 4.2 min.", "Our DFT code, r²SCAN single point with density of states (32 atoms, 30 k-points, 240-point k-mesh for the density of states): 91 s on 16 vCPUs (Intel Xeon).", "Our DFT code, r²SCAN+SOC single point with density of states (32 atoms, 30 k-points, 240-point k-mesh for the density of states): 2.9 min on 16 vCPUs (Intel Xeon).", "Our DFT code, r²SCAN+SOC single point with band energies (32 atoms, 30 k-points, bands at 16 k-points): 1.9 min on 16 vCPUs (Intel Xeon).", "Together these used 4.1 vCPU-hours."]}}